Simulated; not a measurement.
{"material": "amorphous Sc₀.₇Sr₀.₃O₁.₃₅ on GaN", "family": "amorphous insulators on GaN and silicon carbide", "design": {"channel": "GaN", "host": "Sc", "guest": "Sr", "share": 0.3, "nitrogen": 0}, "what": "one periodic stack of amorphous Sc₀.₇Sr₀.₃O₁.₃₅ and GaN(0001), with two interfaces", "formula": "Ga120Sc32Sr14H18N120O71", "method": "Quenched from the melt with the learned potential PET-MAD, and partly relaxed in r²SCAN with the channel's inner planes held. The barriers use this stack's line-up, HSE06 edges for the channel, and dielectric-dependent PBE0 edges for the vibrating glass. The channel is two mirrored halves, whose backs are capped with hydrogen and face each other across a gap.", "check_against_measurements": {"summary": "Barriers for holes were compared with 18 photoemission values from three groups, mostly of simple oxides on GaN. A change of insulator within one group's values was 0.63 eV off, against 1.03 eV for predicting no change, but among the metal oxides alone it was hardly better than predicting no change. Barriers for electrons failed the same check (1.6 eV off, no better than no change), and oxynitrides, the interface's own dipole and the other properties are unchecked.", "properties": {"barrier for holes": {"bar": "missed, with an error in a change of 0.63 eV, where 0.5 was allowed and predicting no change gives 1.03", "least_change_taken_as_resolved": "0.65 eV"}}, "failed": {"barrier for electrons": "an error in a change of 1.63 eV, against a bar of 0.50 and 1.60 for predicting no change"}}, "known_limit": "Against 12 measured cases on GaN and SiC, ten of this method's conduction edges were within about 0.8 eV, as often high as low. MgO's was about 3 eV too low, and that of an oxide of Al and Ti 1.5 eV too high. So a change in the barrier for electrons between insulators was no better than predicting none.", "caveats": ["By our own rule, a cell is partly crystallised if its cations' strongest Bragg peak is over half a perfect crystal's. Glassy ones have 0.15 to 0.4 of it, and some lie between.", "The hybrid's gaps of these glasses can miss those of real films by about 2 eV either way. Silica's is 9.9 eV against a measured 8.9 (Afanas'ev and Stesmans, 2000), and MgO's barriers on GaN are 2.3 eV for holes and 0.1 for electrons, against a measured 1.2 and 2.8 (Supardan and colleagues, 2019)."], "quench_ps": 13.8, "partly_crystallised": false, "strongest_bragg_peak_of_the_cations": 0.299, "barriers_ev": {"electrons": 1.444, "holes": 0.926}, "r2scan_gap_at_one_k_point_ev": 2.3, "largest_force_left_ev_angstrom": 0.039, "structure_from_learned_potential": {"lattice_angstrom": [[9.567, 5.524, 0.0], [-9.567, 5.524, 0.0], [0.0, 0.0, 48.382]], "sites_fractional": [["Ga", 0.9943, 0.4943, 0.5804], ["Ga", 0.1678, 0.8375, 0.5798], ["Ga", 0.9995, 0.9987, 0.5787], ["Ga", 0.1658, 0.3307, 0.5785], ["Ga", 0.3317, 0.6667, 0.5798], ["Ga", 0.3331, 0.1662, 0.5812], ["Ga", 0.5001, 0.4986, 0.5794], ["Ga", 0.6645, 0.832, 0.5791], ["Ga", 0.4998, 1.0, 0.5813], ["Ga", 0.6642, 0.3297, 0.582], ["Ga", 0.8342, 0.6643, 0.5794], ["Ga", 0.8317, 0.165, 0.5819], ["N", 0.163, 0.6647, 0.5677], ["N", 0.3366, 0.0026, 0.5668], ["N", 0.1683, 0.165, 0.5661], ["N", 0.3337, 0.5009, 0.5665], ["N", 0.4979, 0.8337, 0.567], ["N", 0.4999, 0.3318, 0.5676], ["N", 0.6665, 0.6659, 0.5666], ["N", 0.8312, 0.9995, 0.5667], ["N", 0.6659, 0.1654, 0.5679], ["N", 0.829, 0.4948, 0.5667], ["N", 0.9991, 0.8316, 0.5664], ["N", 0.9973, 0.3298, 0.567], ["Ga", 0.1659, 0.6662, 0.5267], ["Ga", 0.3343, 0.0008, 0.5265], ["Ga", 0.1675, 0.1664, 0.526], ["Ga", 0.3336, 0.5004, 0.5261], ["Ga", 0.4997, 0.8339, 0.5264], ["Ga", 0.5002, 0.3327, 0.5268], ["Ga", 0.6668, 0.6666, 0.5262], ["Ga", 0.8331, 0.0006, 0.5264], ["Ga", 0.6667, 0.1666, 0.5271], ["Ga", 0.8324, 0.4988, 0.5265], ["Ga", 0.9999, 0.833, 0.5261], ["Ga", 0.999, 0.3325, 0.5265], ["N", 0.0, 0.5, 0.513], ["N", 0.1667, 0.8333, 0.513], ["N", 0.0, 0.0, 0.513], ["N", 0.1667, 0.3333, 0.513], ["N", 0.3333, 0.6667, 0.513], ["N", 0.3333, 0.1667, 0.513], ["N", 0.5, 0.5, 0.513], ["N", 0.6667, 0.8333, 0.513], ["N", 0.5, 0.0, 0.513], ["N", 0.6667, 0.3333, 0.513], ["N", 0.8333, 0.6667, 0.513], ["N", 0.8333, 0.1667, 0.513], ["Ga", 0.0, 0.5, 0.4726], ["Ga", 0.1667, 0.8333, 0.4726], ["Ga", 0.0, 0.0, 0.4726], ["Ga", 0.1667, 0.3333, 0.4726], ["Ga", 0.3333, 0.6667, 0.4726], ["Ga", 0.3333, 0.1667, 0.4726], ["Ga", 0.5, 0.5, 0.4726], ["Ga", 0.6667, 0.8333, 0.4726], ["Ga", 0.5, 0.0, 0.4726], ["Ga", 0.6667, 0.3333, 0.4726], ["Ga", 0.8333, 0.6667, 0.4726], ["Ga", 0.8333, 0.1667, 0.4726], ["N", 0.1667, 0.6667, 0.4593], ["N", 0.3333, 1.0, 0.4593], ["N", 0.1667, 0.1667, 0.4593], ["N", 0.3333, 0.5, 0.4593], ["N", 0.5, 0.8333, 0.4593], ["N", 0.5, 0.3333, 0.4593], ["N", 0.6667, 0.6667, 0.4593], ["N", 0.8333, 1.0, 0.4593], ["N", 0.6667, 0.1667, 0.4593], ["N", 0.8333, 0.5, 0.4593], ["N", 0.0, 0.8333, 0.4593], ["N", 1.0, 0.3333, 0.4593], ["Ga", 0.1667, 0.6667, 0.4189], ["Ga", 0.3333, 1.0, 0.4189], ["Ga", 0.1667, 0.1667, 0.4189], ["Ga", 0.3333, 0.5, 0.4189], ["Ga", 0.5, 0.8333, 0.4189], ["Ga", 0.5, 0.3333, 0.4189], ["Ga", 0.6667, 0.6667, 0.4189], ["Ga", 0.8333, 1.0, 0.4189], ["Ga", 0.6667, 0.1667, 0.4189], ["Ga", 0.8333, 0.5, 0.4189], ["Ga", 0.0, 0.8333, 0.4189], ["Ga", 1.0, 0.3333, 0.4189], ["N", 0.0, 0.5, 0.4056], ["N", 0.1667, 0.8333, 0.4056], ["N", 0.0, 0.0, 0.4056], ["N", 0.1667, 0.3333, 0.4056], ["N", 0.3333, 0.6667, 0.4056], ["N", 0.3333, 0.1667, 0.4056], ["N", 0.5, 0.5, 0.4056], ["N", 0.6667, 0.8333, 0.4056], ["N", 0.5, 0.0, 0.4056], ["N", 0.6667, 0.3333, 0.4056], ["N", 0.8333, 0.6667, 0.4056], ["N", 0.8333, 0.1667, 0.4056], ["Ga", 0.0, 0.5, 0.3652], ["Ga", 0.1667, 0.8333, 0.3652], ["Ga", 0.0, 0.0, 0.3652], ["Ga", 0.1667, 0.3333, 0.3652], ["Ga", 0.3333, 0.6667, 0.3652], ["Ga", 0.3333, 0.1667, 0.3652], ["Ga", 0.5, 0.5, 0.3652], ["Ga", 0.6667, 0.8333, 0.3652], ["Ga", 0.5, 0.0, 0.3652], ["Ga", 0.6667, 0.3333, 0.3652], ["Ga", 0.8333, 0.6667, 0.3652], ["Ga", 0.8333, 0.1667, 0.3652], ["N", 0.1667, 0.6667, 0.352], ["N", 0.3333, 1.0, 0.352], ["N", 0.1667, 0.1667, 0.352], ["N", 0.3333, 0.5, 0.352], ["N", 0.5, 0.8333, 0.352], ["N", 0.5, 0.3333, 0.352], ["N", 0.6667, 0.6667, 0.352], ["N", 0.8333, 1.0, 0.352], ["N", 0.6667, 0.1667, 0.352], ["N", 0.8333, 0.5, 0.352], ["N", 0.0, 0.8333, 0.352], ["N", 1.0, 0.3333, 0.352], ["H", 0.3333, 1.0, 0.3309], ["H", 0.1667, 0.1667, 0.3309], ["H", 0.3333, 0.5, 0.3309], ["H", 0.5, 0.8333, 0.3309], ["H", 0.6667, 0.6667, 0.3309], ["H", 0.6667, 0.1667, 0.3309], ["H", 0.8333, 0.5, 0.3309], ["H", 0.0, 0.8333, 0.3309], ["H", 1.0, 0.3333, 0.3309], ["Ga", 0.0016, 0.5017, 0.9988], ["Ga", 0.1681, 0.8351, 0.9986], ["Ga", 0.0029, 0.0031, 0.0006], ["Ga", 0.1681, 0.3361, 0.0018], ["Ga", 0.3308, 0.6682, 0.9996], ["Ga", 0.3337, 0.1688, 0.9989], ["Ga", 0.5067, 0.5096, 0.0], ["Ga", 0.6682, 0.8398, 0.9994], ["Ga", 0.4995, 0.0006, 0.997], ["Ga", 0.666, 0.3345, 0.0079], ["Ga", 0.8342, 0.6724, 0.9992], ["Ga", 0.837, 0.1713, 0.9995], ["N", 0.1645, 0.6678, 0.0132], ["N", 0.3353, 0.0033, 0.012], ["N", 0.1694, 0.1692, 0.0136], ["N", 0.3371, 0.5045, 0.0132], ["N", 0.4997, 0.8361, 0.0126], ["N", 0.5, 0.3377, 0.0136], ["N", 0.6702, 0.674, 0.0133], ["N", 0.8348, 0.0041, 0.0133], ["N", 0.6665, 0.1666, 0.0127], ["N", 0.8342, 0.5035, 0.0126], ["N", 0.0016, 0.8347, 0.0133], ["N", 0.0012, 0.3371, 0.0137], ["Ga", 0.1667, 0.6672, 0.0533], ["Ga", 0.3336, 0.0, 0.0527], ["Ga", 0.1669, 0.1666, 0.0538], ["Ga", 0.334, 0.5013, 0.0536], ["Ga", 0.5, 0.8336, 0.053], ["Ga", 0.4976, 0.3337, 0.0545], ["Ga", 0.6674, 0.6681, 0.0536], ["Ga", 0.8335, 0.0001, 0.0535], ["Ga", 0.6663, 0.1638, 0.0541], ["Ga", 0.8361, 0.5029, 0.0542], ["Ga", 0.0009, 0.8337, 0.0534], ["Ga", 0.0, 0.3339, 0.0538], ["N", 0.0, 0.5, 0.0669], ["N", 0.1667, 0.8333, 0.0669], ["N", 0.0, 0.0, 0.0669], ["N", 0.1667, 0.3333, 0.0669], ["N", 0.3333, 0.6667, 0.0669], ["N", 0.3333, 0.1667, 0.0669], ["N", 0.5, 0.5, 0.0669], ["N", 0.6667, 0.8333, 0.0669], ["N", 0.5, 0.0, 0.0669], ["N", 0.6667, 0.3333, 0.0669], ["N", 0.8333, 0.6667, 0.0669], ["N", 0.8333, 0.1667, 0.0669], ["Ga", 0.0, 0.5, 0.1074], ["Ga", 0.1667, 0.8333, 0.1074], ["Ga", 0.0, 0.0, 0.1074], ["Ga", 0.1667, 0.3333, 0.1074], ["Ga", 0.3333, 0.6667, 0.1074], ["Ga", 0.3333, 0.1667, 0.1074], ["Ga", 0.5, 0.5, 0.1074], ["Ga", 0.6667, 0.8333, 0.1074], ["Ga", 0.5, 0.0, 0.1074], ["Ga", 0.6667, 0.3333, 0.1074], ["Ga", 0.8333, 0.6667, 0.1074], ["Ga", 0.8333, 0.1667, 0.1074], ["N", 0.1667, 0.6667, 0.1206], ["N", 0.3333, 1.0, 0.1206], ["N", 0.1667, 0.1667, 0.1206], ["N", 0.3333, 0.5, 0.1206], ["N", 0.5, 0.8333, 0.1206], ["N", 0.5, 0.3333, 0.1206], ["N", 0.6667, 0.6667, 0.1206], ["N", 0.8333, 1.0, 0.1206], ["N", 0.6667, 0.1667, 0.1206], ["N", 0.8333, 0.5, 0.1206], ["N", 0.0, 0.8333, 0.1206], ["N", 1.0, 0.3333, 0.1206], ["Ga", 0.1667, 0.6667, 0.161], ["Ga", 0.3333, 1.0, 0.161], ["Ga", 0.1667, 0.1667, 0.161], ["Ga", 0.3333, 0.5, 0.161], ["Ga", 0.5, 0.8333, 0.161], ["Ga", 0.5, 0.3333, 0.161], ["Ga", 0.6667, 0.6667, 0.161], ["Ga", 0.8333, 1.0, 0.161], ["Ga", 0.6667, 0.1667, 0.161], ["Ga", 0.8333, 0.5, 0.161], ["Ga", 0.0, 0.8333, 0.161], ["Ga", 1.0, 0.3333, 0.161], ["N", 0.0, 0.5, 0.1743], ["N", 0.1667, 0.8333, 0.1743], ["N", 0.0, 0.0, 0.1743], ["N", 0.1667, 0.3333, 0.1743], ["N", 0.3333, 0.6667, 0.1743], ["N", 0.3333, 0.1667, 0.1743], ["N", 0.5, 0.5, 0.1743], ["N", 0.6667, 0.8333, 0.1743], ["N", 0.5, 0.0, 0.1743], ["N", 0.6667, 0.3333, 0.1743], ["N", 0.8333, 0.6667, 0.1743], ["N", 0.8333, 0.1667, 0.1743], ["Ga", 0.0, 0.5, 0.2147], ["Ga", 0.1667, 0.8333, 0.2147], ["Ga", 0.0, 0.0, 0.2147], ["Ga", 0.1667, 0.3333, 0.2147], ["Ga", 0.3333, 0.6667, 0.2147], ["Ga", 0.3333, 0.1667, 0.2147], ["Ga", 0.5, 0.5, 0.2147], ["Ga", 0.6667, 0.8333, 0.2147], ["Ga", 0.5, 0.0, 0.2147], ["Ga", 0.6667, 0.3333, 0.2147], ["Ga", 0.8333, 0.6667, 0.2147], ["Ga", 0.8333, 0.1667, 0.2147], ["N", 0.1667, 0.6667, 0.228], ["N", 0.3333, 1.0, 0.228], ["N", 0.1667, 0.1667, 0.228], ["N", 0.3333, 0.5, 0.228], ["N", 0.5, 0.8333, 0.228], ["N", 0.5, 0.3333, 0.228], ["N", 0.6667, 0.6667, 0.228], ["N", 0.8333, 1.0, 0.228], ["N", 0.6667, 0.1667, 0.228], ["N", 0.8333, 0.5, 0.228], ["N", 0.0, 0.8333, 0.228], ["N", 1.0, 0.3333, 0.228], ["H", 0.3333, 1.0, 0.249], ["H", 0.1667, 0.1667, 0.249], ["H", 0.3333, 0.5, 0.249], ["H", 0.5, 0.8333, 0.249], ["H", 0.6667, 0.6667, 0.249], ["H", 0.6667, 0.1667, 0.249], ["H", 0.8333, 0.5, 0.249], ["H", 0.0, 0.8333, 0.249], ["H", 1.0, 0.3333, 0.249], ["Sc", 0.6778, 0.6657, 0.639], ["Sr", 0.7013, 0.6409, 0.7063], ["Sr", 0.1266, 0.1529, 0.8864], ["O", 0.0028, 0.2662, 0.7119], ["Sc", 0.4731, 0.8192, 0.9402], ["O", 0.0171, 0.7127, 0.6802], ["Sr", 0.4734, 0.3302, 0.6596], ["Sc", 0.7711, 0.6557, 0.788], ["Sc", 0.0421, 0.6541, 0.8109], ["Sr", 0.6166, 0.3469, 0.8245], ["O", 0.8555, 0.8589, 0.9168], ["O", 0.9709, 0.4769, 0.6184], ["O", 0.9985, 0.012, 0.6163], ["O", 0.8036, 0.305, 0.7372], ["O", 0.4632, 0.13, 0.7416], ["O", 0.9719, 0.172, 0.9147], ["Sc", 0.6612, 0.1581, 0.6481], ["O", 0.1735, 0.9725, 0.8932], ["O", 0.5675, 0.4865, 0.7932], ["O", 0.8544, 0.1805, 0.9619], ["O", 0.0756, 0.7181, 0.8505], ["O", 0.6591, 0.825, 0.6178], ["O", 0.3307, 0.1634, 0.6201], ["O", 0.3444, 0.8208, 0.6715], ["Sr", 0.8104, 0.0096, 0.7072], ["O", 0.9886, 0.0894, 0.6665], ["Sc", 0.6028, 0.838, 0.7673], ["O", 0.0065, 0.7783, 0.7811], ["Sc", 0.0026, 0.8855, 0.6798], ["O", 0.2804, 0.2091, 0.7166], ["O", 0.9221, 0.8628, 0.718], ["O", 0.2571, 0.3434, 0.6652], ["O", 0.3172, 0.6766, 0.9618], ["Sc", 0.83, 0.985, 0.6394], ["Sc", 0.1826, 0.7143, 0.7035], ["O", 0.7015, 0.2793, 0.7867], ["Sc", 0.3485, 0.3618, 0.9459], ["O", 0.2173, 0.3998, 0.7525], ["Sc", 0.3424, 0.5028, 0.6367], ["O", 0.9955, 0.6785, 0.9152], ["Sr", 0.2885, 0.9427, 0.7708], ["Sc", 0.6347, 0.1352, 0.7586], ["O", 0.3736, 0.944, 0.8435], ["Sc", 0.4376, 0.6781, 0.7048], ["O", 0.3367, 0.6665, 0.6188], ["O", 0.3327, 0.3526, 0.9048], ["O", 0.1928, 0.8879, 0.7246], ["Sc", 0.3348, 0.0032, 0.6419], ["O", 0.9935, 0.4903, 0.9608], ["O", 0.1409, 0.5247, 0.6855], ["Sc", 0.9889, 0.7544, 0.7397], ["Sc", 0.0295, 0.3384, 0.9398], ["Sc", 0.2358, 0.5834, 0.7662], ["O", 0.6081, 0.7849, 0.7266], ["Sc", 0.8103, 0.4805, 0.6407], ["O", 0.5121, 0.9496, 0.7832], ["Sc", 0.3403, 0.0759, 0.7069], ["O", 0.2064, 0.0302, 0.6686], ["O", 0.8189, 0.1517, 0.6205], ["O", 0.1264, 0.4933, 0.9132], ["O", 0.4236, 0.6893, 0.8412], ["O", 0.6716, 0.993, 0.6642], ["Sc", 0.2154, 0.3443, 0.7076], ["O", 0.4885, 0.1308, 0.6717], ["Sc", 0.1565, 0.1511, 0.6406], ["Sc", 0.5254, 0.4142, 0.8883], ["O", 0.5245, 0.7083, 0.9155], ["O", 0.6902, 0.7749, 0.7993], ["Sc", 0.86, 0.0176, 0.9412], ["O", 0.4228, 0.6538, 0.7845], ["Sr", 0.9772, 0.2442, 0.7638], ["O", 0.7804, 0.5867, 0.75], ["O", 0.2345, 0.7361, 0.7954], ["O", 0.8057, 0.8182, 0.665], ["Sc", 0.2371, 0.855, 0.8731], ["O", 0.3529, 0.2002, 0.9614], ["O", 0.5223, 0.5175, 0.9617], ["O", 0.6884, 0.5247, 0.6645], ["O", 0.0007, 0.9953, 0.9627], ["O", 0.6697, 0.8512, 0.9607], ["O", 0.0244, 0.4777, 0.7854], ["Sr", 0.8865, 0.7247, 0.8767], ["O", 0.5056, 0.9981, 0.9593], ["Sr", 0.339, 0.591, 0.8853], ["O", 0.6587, 0.3158, 0.6212], ["Sc", 0.4981, 0.8318, 0.6449], ["O", 0.1798, 0.3442, 0.9636], ["Sc", 0.8494, 0.449, 0.7658], ["O", 0.3236, 0.8077, 0.9093], ["O", 0.7518, 0.036, 0.7558], ["Sc", 0.997, 0.8278, 0.9402], ["Sr", 0.3934, 0.0715, 0.9257], ["O", 0.5198, 0.4762, 0.8501], ["O", 0.69, 0.5701, 0.9057], ["O", 0.5011, 0.9982, 0.6209], ["O", 0.016, 0.5838, 0.732], ["Sc", 0.15, 0.6596, 0.9348], ["Sc", 0.9404, 0.4062, 0.7059], ["O", 0.1898, 0.8646, 0.617], ["Sr", 0.0127, 0.3213, 0.6506], ["O", 0.4944, 0.661, 0.6631], ["Sc", 0.5111, 0.6052, 0.8169], ["O", 0.179, 0.3319, 0.6163], ["Sr", 0.1396, 0.6709, 0.642], ["O", 0.8185, 0.3386, 0.6698], ["O", 0.4314, 0.5015, 0.7118], ["O", 0.8277, 0.672, 0.9611], ["O", 0.5745, 0.2786, 0.9007], ["O", 0.1582, 0.8284, 0.9606], ["O", 0.8306, 0.5546, 0.8134], ["Sc", 0.4086, 0.8265, 0.8175], ["O", 0.3154, 0.7061, 0.7322], ["Sc", 0.6694, 0.6897, 0.9349], ["Sr", 0.7874, 0.4558, 0.9313], ["Sr", 0.4366, 0.3766, 0.7521], ["O", 0.4998, 0.5007, 0.6184], ["O", 0.8233, 0.6445, 0.6173]]}, "structure_after_r2scan": {"lattice_angstrom": [[9.567, 5.524, 0.0], [-9.567, 5.524, 0.0], [0.0, 0.0, 48.382]], "sites_fractional": [["Ga", 0.9922, 0.4935, 0.5806], ["Ga", 0.1658, 0.8363, 0.579], ["Ga", 0.9981, 0.9985, 0.5788], ["Ga", 0.1648, 0.3309, 0.5788], ["Ga", 0.332, 0.6657, 0.5798], ["Ga", 0.3318, 0.167, 0.5803], ["Ga", 0.4989, 0.4977, 0.5798], ["Ga", 0.6633, 0.8309, 0.5793], ["Ga", 0.4982, 0.9981, 0.5811], ["Ga", 0.6635, 0.3299, 0.5824], ["Ga", 0.8321, 0.6629, 0.5795], ["Ga", 0.8297, 0.1637, 0.5816], ["N", 0.1626, 0.6636, 0.5678], ["N", 0.3355, 0.0025, 0.5666], ["N", 0.1665, 0.1652, 0.5661], ["N", 0.3331, 0.4999, 0.5666], ["N", 0.4972, 0.8328, 0.5669], ["N", 0.4997, 0.332, 0.5675], ["N", 0.6648, 0.6648, 0.5667], ["N", 0.8297, 0.9985, 0.5667], ["N", 0.6642, 0.1649, 0.5679], ["N", 0.8279, 0.4942, 0.5667], ["N", 0.9969, 0.831, 0.5663], ["N", 0.9962, 0.3294, 0.5671], ["Ga", 0.1658, 0.6658, 0.5268], ["Ga", 0.3344, 0.001, 0.5264], ["Ga", 0.1671, 0.1665, 0.5261], ["Ga", 0.3336, 0.5002, 0.5263], ["Ga", 0.4997, 0.8338, 0.5264], ["Ga", 0.5006, 0.3331, 0.5268], ["Ga", 0.6665, 0.6665, 0.5264], ["Ga", 0.8328, 0.0004, 0.5265], ["Ga", 0.6665, 0.1668, 0.5272], ["Ga", 0.8322, 0.4987, 0.5266], ["Ga", 0.9994, 0.8329, 0.5262], ["Ga", 0.999, 0.3325, 0.5267], ["N", 0.0, 0.5, 0.513], ["N", 0.1667, 0.8333, 0.513], ["N", 0.0, 0.0, 0.513], ["N", 0.1667, 0.3333, 0.513], ["N", 0.3333, 0.6667, 0.513], ["N", 0.3333, 0.1667, 0.513], ["N", 0.5, 0.5, 0.513], ["N", 0.6667, 0.8333, 0.513], ["N", 0.5, 0.0, 0.513], ["N", 0.6667, 0.3333, 0.513], ["N", 0.8333, 0.6667, 0.513], ["N", 0.8333, 0.1667, 0.513], ["Ga", 0.0, 0.5, 0.4726], ["Ga", 0.1667, 0.8333, 0.4726], ["Ga", 0.0, 0.0, 0.4726], ["Ga", 0.1667, 0.3333, 0.4726], ["Ga", 0.3333, 0.6667, 0.4726], ["Ga", 0.3333, 0.1667, 0.4726], ["Ga", 0.5, 0.5, 0.4726], ["Ga", 0.6667, 0.8333, 0.4726], ["Ga", 0.5, 0.0, 0.4726], ["Ga", 0.6667, 0.3333, 0.4726], ["Ga", 0.8333, 0.6667, 0.4726], ["Ga", 0.8333, 0.1667, 0.4726], ["N", 0.1667, 0.6667, 0.4593], ["N", 0.3333, 1.0, 0.4593], ["N", 0.1667, 0.1667, 0.4593], ["N", 0.3333, 0.5, 0.4593], ["N", 0.5, 0.8333, 0.4593], ["N", 0.5, 0.3333, 0.4593], ["N", 0.6667, 0.6667, 0.4593], ["N", 0.8333, 1.0, 0.4593], ["N", 0.6667, 0.1667, 0.4593], ["N", 0.8333, 0.5, 0.4593], ["N", 0.0, 0.8333, 0.4593], ["N", 1.0, 0.3333, 0.4593], ["Ga", 0.1667, 0.6667, 0.4189], ["Ga", 0.3333, 1.0, 0.4189], ["Ga", 0.1667, 0.1667, 0.4189], ["Ga", 0.3333, 0.5, 0.4189], ["Ga", 0.5, 0.8333, 0.4189], ["Ga", 0.5, 0.3333, 0.4189], ["Ga", 0.6667, 0.6667, 0.4189], ["Ga", 0.8333, 1.0, 0.4189], ["Ga", 0.6667, 0.1667, 0.4189], ["Ga", 0.8333, 0.5, 0.4189], ["Ga", 0.0, 0.8333, 0.4189], ["Ga", 1.0, 0.3333, 0.4189], ["N", 0.0, 0.5, 0.4056], ["N", 0.1667, 0.8333, 0.4056], ["N", 0.0, 0.0, 0.4056], ["N", 0.1667, 0.3333, 0.4056], ["N", 0.3333, 0.6667, 0.4056], ["N", 0.3333, 0.1667, 0.4056], ["N", 0.5, 0.5, 0.4056], ["N", 0.6667, 0.8333, 0.4056], ["N", 0.5, 0.0, 0.4056], ["N", 0.6667, 0.3333, 0.4056], ["N", 0.8333, 0.6667, 0.4056], ["N", 0.8333, 0.1667, 0.4056], ["Ga", 0.0, 0.5, 0.3652], ["Ga", 0.1667, 0.8333, 0.3652], ["Ga", 0.0, 0.0, 0.3652], ["Ga", 0.1667, 0.3333, 0.3652], ["Ga", 0.3333, 0.6667, 0.3652], ["Ga", 0.3333, 0.1667, 0.3652], ["Ga", 0.5, 0.5, 0.3652], ["Ga", 0.6667, 0.8333, 0.3652], ["Ga", 0.5, 0.0, 0.3652], ["Ga", 0.6667, 0.3333, 0.3652], ["Ga", 0.8333, 0.6667, 0.3652], ["Ga", 0.8333, 0.1667, 0.3652], ["N", 0.1667, 0.6667, 0.352], ["N", 0.3333, 1.0, 0.352], ["N", 0.1667, 0.1667, 0.352], ["N", 0.3333, 0.5, 0.352], ["N", 0.5, 0.8333, 0.352], ["N", 0.5, 0.3333, 0.352], ["N", 0.6667, 0.6667, 0.352], ["N", 0.8333, 1.0, 0.352], ["N", 0.6667, 0.1667, 0.352], ["N", 0.8333, 0.5, 0.352], ["N", 0.0, 0.8333, 0.352], ["N", 1.0, 0.3333, 0.352], ["H", 0.3333, 1.0, 0.3309], ["H", 0.1667, 0.1667, 0.3309], ["H", 0.3333, 0.5, 0.3309], ["H", 0.5, 0.8333, 0.3309], ["H", 0.6667, 0.6667, 0.3309], ["H", 0.6667, 0.1667, 0.3309], ["H", 0.8333, 0.5, 0.3309], ["H", 0.0, 0.8333, 0.3309], ["H", 1.0, 0.3333, 0.3309], ["Ga", 0.0019, 0.4999, 0.9989], ["Ga", 0.1679, 0.8334, 0.9981], ["Ga", 0.0042, 0.0012, 0.9997], ["Ga", 0.1685, 0.3344, 0.0019], ["Ga", 0.3316, 0.6661, 0.9999], ["Ga", 0.3349, 0.1675, 0.9991], ["Ga", 0.5089, 0.5088, 0.0001], ["Ga", 0.6695, 0.8383, 0.9992], ["Ga", 0.5004, 0.9987, 0.9972], ["Ga", 0.6669, 0.3337, 0.0079], ["Ga", 0.8368, 0.6724, 0.9976], ["Ga", 0.8376, 0.1694, 0.9992], ["N", 0.1653, 0.6666, 0.0131], ["N", 0.3358, 0.0013, 0.0119], ["N", 0.1697, 0.1672, 0.0135], ["N", 0.3383, 0.5026, 0.0133], ["N", 0.501, 0.8343, 0.0127], ["N", 0.5009, 0.3367, 0.0137], ["N", 0.673, 0.6734, 0.013], ["N", 0.8365, 0.0027, 0.013], ["N", 0.6675, 0.1657, 0.0127], ["N", 0.8352, 0.5033, 0.0124], ["N", 0.0025, 0.8337, 0.0129], ["N", 0.0017, 0.3355, 0.0137], ["Ga", 0.1667, 0.6672, 0.0532], ["Ga", 0.3334, 0.9995, 0.0526], ["Ga", 0.1666, 0.166, 0.0536], ["Ga", 0.3342, 0.501, 0.0536], ["Ga", 0.5002, 0.8334, 0.053], ["Ga", 0.4976, 0.3336, 0.0544], ["Ga", 0.6682, 0.6683, 0.0532], ["Ga", 0.8339, 0.9999, 0.0532], ["Ga", 0.6664, 0.1636, 0.0539], ["Ga", 0.8363, 0.5034, 0.0538], ["Ga", 0.0007, 0.8335, 0.053], ["Ga", 0.0001, 0.3337, 0.0537], ["N", 0.0, 0.5, 0.0669], ["N", 0.1667, 0.8333, 0.0669], ["N", 0.0, 0.0, 0.0669], ["N", 0.1667, 0.3333, 0.0669], ["N", 0.3333, 0.6667, 0.0669], ["N", 0.3333, 0.1667, 0.0669], ["N", 0.5, 0.5, 0.0669], ["N", 0.6667, 0.8333, 0.0669], ["N", 0.5, 0.0, 0.0669], ["N", 0.6667, 0.3333, 0.0669], ["N", 0.8333, 0.6667, 0.0669], ["N", 0.8333, 0.1667, 0.0669], ["Ga", 0.0, 0.5, 0.1074], ["Ga", 0.1667, 0.8333, 0.1074], ["Ga", 0.0, 0.0, 0.1074], ["Ga", 0.1667, 0.3333, 0.1074], ["Ga", 0.3333, 0.6667, 0.1074], ["Ga", 0.3333, 0.1667, 0.1074], ["Ga", 0.5, 0.5, 0.1074], ["Ga", 0.6667, 0.8333, 0.1074], ["Ga", 0.5, 0.0, 0.1074], ["Ga", 0.6667, 0.3333, 0.1074], ["Ga", 0.8333, 0.6667, 0.1074], ["Ga", 0.8333, 0.1667, 0.1074], ["N", 0.1667, 0.6667, 0.1206], ["N", 0.3333, 1.0, 0.1206], ["N", 0.1667, 0.1667, 0.1206], ["N", 0.3333, 0.5, 0.1206], ["N", 0.5, 0.8333, 0.1206], ["N", 0.5, 0.3333, 0.1206], ["N", 0.6667, 0.6667, 0.1206], ["N", 0.8333, 1.0, 0.1206], ["N", 0.6667, 0.1667, 0.1206], ["N", 0.8333, 0.5, 0.1206], ["N", 0.0, 0.8333, 0.1206], ["N", 1.0, 0.3333, 0.1206], ["Ga", 0.1667, 0.6667, 0.161], ["Ga", 0.3333, 1.0, 0.161], ["Ga", 0.1667, 0.1667, 0.161], ["Ga", 0.3333, 0.5, 0.161], ["Ga", 0.5, 0.8333, 0.161], ["Ga", 0.5, 0.3333, 0.161], ["Ga", 0.6667, 0.6667, 0.161], ["Ga", 0.8333, 1.0, 0.161], ["Ga", 0.6667, 0.1667, 0.161], ["Ga", 0.8333, 0.5, 0.161], ["Ga", 0.0, 0.8333, 0.161], ["Ga", 1.0, 0.3333, 0.161], ["N", 0.0, 0.5, 0.1743], ["N", 0.1667, 0.8333, 0.1743], ["N", 0.0, 0.0, 0.1743], ["N", 0.1667, 0.3333, 0.1743], ["N", 0.3333, 0.6667, 0.1743], ["N", 0.3333, 0.1667, 0.1743], ["N", 0.5, 0.5, 0.1743], ["N", 0.6667, 0.8333, 0.1743], ["N", 0.5, 0.0, 0.1743], ["N", 0.6667, 0.3333, 0.1743], ["N", 0.8333, 0.6667, 0.1743], ["N", 0.8333, 0.1667, 0.1743], ["Ga", 0.0, 0.5, 0.2147], ["Ga", 0.1667, 0.8333, 0.2147], ["Ga", 0.0, 0.0, 0.2147], ["Ga", 0.1667, 0.3333, 0.2147], ["Ga", 0.3333, 0.6667, 0.2147], ["Ga", 0.3333, 0.1667, 0.2147], ["Ga", 0.5, 0.5, 0.2147], ["Ga", 0.6667, 0.8333, 0.2147], ["Ga", 0.5, 0.0, 0.2147], ["Ga", 0.6667, 0.3333, 0.2147], ["Ga", 0.8333, 0.6667, 0.2147], ["Ga", 0.8333, 0.1667, 0.2147], ["N", 0.1667, 0.6667, 0.228], ["N", 0.3333, 1.0, 0.228], ["N", 0.1667, 0.1667, 0.228], ["N", 0.3333, 0.5, 0.228], ["N", 0.5, 0.8333, 0.228], ["N", 0.5, 0.3333, 0.228], ["N", 0.6667, 0.6667, 0.228], ["N", 0.8333, 1.0, 0.228], ["N", 0.6667, 0.1667, 0.228], ["N", 0.8333, 0.5, 0.228], ["N", 0.0, 0.8333, 0.228], ["N", 1.0, 0.3333, 0.228], ["H", 0.3333, 1.0, 0.249], ["H", 0.1667, 0.1667, 0.249], ["H", 0.3333, 0.5, 0.249], ["H", 0.5, 0.8333, 0.249], ["H", 0.6667, 0.6667, 0.249], ["H", 0.6667, 0.1667, 0.249], ["H", 0.8333, 0.5, 0.249], ["H", 0.0, 0.8333, 0.249], ["H", 1.0, 0.3333, 0.249], ["Sc", 0.6741, 0.6637, 0.6393], ["Sr", 0.6747, 0.6457, 0.7059], ["Sr", 0.1257, 0.1441, 0.8883], ["O", 0.0026, 0.2623, 0.7131], ["Sc", 0.4741, 0.8118, 0.9405], ["O", 0.0075, 0.7083, 0.6747], ["Sr", 0.4721, 0.327, 0.6605], ["Sc", 0.7686, 0.6547, 0.792], ["Sc", 0.0345, 0.6455, 0.8123], ["Sr", 0.616, 0.3501, 0.827], ["O", 0.8551, 0.8564, 0.9157], ["O", 0.9687, 0.4788, 0.6185], ["O", 0.9962, 0.0145, 0.6162], ["O", 0.7929, 0.2898, 0.7375], ["O", 0.4588, 0.0773, 0.7372], ["O", 0.9704, 0.1684, 0.9145], ["Sc", 0.6565, 0.1559, 0.647], ["O", 0.1637, 0.9622, 0.9011], ["O", 0.5726, 0.4901, 0.7972], ["O", 0.8537, 0.1751, 0.9618], ["O", 0.0811, 0.7172, 0.8514], ["O", 0.6565, 0.8229, 0.6178], ["O", 0.3272, 0.1675, 0.6192], ["O", 0.3416, 0.7969, 0.676], ["Sr", 0.7993, 0.0107, 0.7079], ["O", 0.9847, 0.0901, 0.6667], ["Sc", 0.5997, 0.8364, 0.77], ["O", 0.9968, 0.7582, 0.7815], ["Sc", 0.998, 0.882, 0.6802], ["O", 0.3141, 0.2251, 0.7155], ["O", 0.901, 0.8546, 0.7176], ["O", 0.255, 0.3409, 0.6659], ["O", 0.3182, 0.6693, 0.9622], ["Sc", 0.8268, 0.9835, 0.6396], ["Sc", 0.1495, 0.6986, 0.7024], ["O", 0.6784, 0.2893, 0.7849], ["Sc", 0.349, 0.3607, 0.9469], ["O", 0.2068, 0.3845, 0.7567], ["Sc", 0.3426, 0.5025, 0.6379], ["O", 0.0041, 0.6765, 0.913], ["Sr", 0.2826, 0.8914, 0.7639], ["Sc", 0.6253, 0.1263, 0.7605], ["O", 0.3663, 0.9478, 0.8512], ["Sc", 0.4151, 0.6921, 0.7059], ["O", 0.3405, 0.666, 0.6187], ["O", 0.3295, 0.3455, 0.9063], ["O", 0.1629, 0.8782, 0.7205], ["Sc", 0.329, 0.0094, 0.639], ["O", 0.9931, 0.4858, 0.9609], ["O", 0.1148, 0.5159, 0.6843], ["Sc", 0.9634, 0.7481, 0.7402], ["Sc", 0.0279, 0.3328, 0.9398], ["Sc", 0.2302, 0.5695, 0.7695], ["O", 0.5874, 0.7943, 0.7277], ["Sc", 0.8118, 0.4857, 0.6423], ["O", 0.5071, 0.9432, 0.787], ["Sc", 0.3391, 0.0668, 0.705], ["O", 0.2011, 0.028, 0.6673], ["O", 0.8141, 0.1494, 0.62], ["O", 0.1263, 0.488, 0.9135], ["O", 0.4272, 0.6998, 0.8421], ["O", 0.6682, 0.9916, 0.6639], ["Sc", 0.2172, 0.3362, 0.7082], ["O", 0.4797, 0.1207, 0.6699], ["Sc", 0.1519, 0.1519, 0.6412], ["Sc", 0.5196, 0.4098, 0.8892], ["O", 0.5235, 0.6994, 0.9159], ["O", 0.6903, 0.7762, 0.8017], ["Sc", 0.8597, 0.0124, 0.9407], ["O", 0.4251, 0.6313, 0.7826], ["Sr", 0.9674, 0.2404, 0.7642], ["O", 0.7582, 0.5876, 0.7516], ["O", 0.2331, 0.7206, 0.7993], ["O", 0.8027, 0.8186, 0.6647], ["Sc", 0.2216, 0.8413, 0.8788], ["O", 0.3566, 0.1991, 0.9617], ["O", 0.5258, 0.5155, 0.9619], ["O", 0.6844, 0.5246, 0.6656], ["O", 0.0029, 0.9923, 0.9618], ["O", 0.6717, 0.8473, 0.9605], ["O", 0.0057, 0.4752, 0.7842], ["Sr", 0.8747, 0.7039, 0.8732], ["O", 0.5078, 0.9929, 0.9596], ["Sr", 0.3387, 0.5837, 0.8855], ["O", 0.6583, 0.3178, 0.6214], ["Sc", 0.4969, 0.8286, 0.646], ["O", 0.178, 0.3397, 0.9639], ["Sc", 0.8326, 0.4452, 0.7623], ["O", 0.3234, 0.7994, 0.911], ["O", 0.7469, 0.0319, 0.7587], ["Sc", 0.0136, 0.8383, 0.9358], ["Sr", 0.4014, 0.0715, 0.9265], ["O", 0.4948, 0.4678, 0.8517], ["O", 0.6898, 0.5654, 0.9051], ["O", 0.4938, 0.9915, 0.6205], ["O", 0.9757, 0.5733, 0.7281], ["Sc", 0.1505, 0.6532, 0.9359], ["Sc", 0.926, 0.391, 0.7053], ["O", 0.1837, 0.8622, 0.6161], ["Sr", 0.0069, 0.3201, 0.6499], ["O", 0.4944, 0.6589, 0.664], ["Sc", 0.5088, 0.6077, 0.819], ["O", 0.1776, 0.3347, 0.6166], ["Sr", 0.1461, 0.6717, 0.6408], ["O", 0.8082, 0.3294, 0.6696], ["O", 0.4056, 0.5126, 0.7136], ["O", 0.8338, 0.6717, 0.9595], ["O", 0.5744, 0.2765, 0.9001], ["O", 0.1573, 0.8236, 0.9603], ["O", 0.8271, 0.5752, 0.8233], ["Sc", 0.4, 0.84, 0.8232], ["O", 0.2775, 0.6932, 0.7353], ["Sc", 0.6758, 0.6876, 0.9348], ["Sr", 0.7934, 0.4573, 0.9304], ["Sr", 0.4375, 0.4122, 0.7561], ["O", 0.4964, 0.4982, 0.6187], ["O", 0.8154, 0.6397, 0.6171]]}, "definitions": "The barrier for holes is the channel's valence edge less the insulator's, and that for electrons is the insulator's conduction edge less the channel's. By our own rule, the glass's valence edge passes over one filled level for every 20 anions, which in oxides usually puts it 0.2 to 0.7 eV under the highest, and with nitrogen can put it further. Its conduction edge passes over up to as many empty levels that are spread over fewer than ten atoms.", "run_times": ["r²SCAN and HSE06 on the channel's crystal (4 atoms): 11 s on 16 vCPUs (Intel Xeon).", "melt, quench and vibrations of the glass with PET-MAD, 6 runs (101 atoms): 1,914 to 1,982 s each on 4 vCPUs (AMD EPYC).", "r²SCAN relaxation of the glass in the DFT code, 6 runs (101 atoms): 205 to 1,225 s each on 16 vCPUs (Intel Xeon).", "levels of the glass in the DFT code, once with HSE06 and twice with dielectric-dependent PBE0, 6 runs (101 atoms): 352 to 1,289 s each on 16 vCPUs (Intel Xeon).", "melt and quench of the insulator on the channel with PET-MAD, 10 runs (285 atoms): 1,134 to 2,320 s each on 16 vCPUs (AMD EPYC).", "r²SCAN relaxation of the stack in the DFT code, 10 runs (375 atoms): 450 to 1,058 s each on 16 vCPUs (Intel Xeon)."]}